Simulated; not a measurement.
{"defect": "a vacancy of S", "passivant": "H", "place": "1.5 Å into the monolayer MoS₂ from interface 2, monolayer MoS₂ over amorphous HfO₂", "stack": "amorphous HfO₂ on monolayer MoS₂", "series": ["the passivants of one S vacancy (at S14, a vacancy of S) in a stack of amorphous HfO₂ on monolayer MoS₂, by the passivant"], "model": "The clean cell has 198 atoms and is 12.7 × 11.0 Å in the plane. It repeats 6 Å of monolayer MoS₂ and 13 Å of amorphous HfO₂, with no vacuum. The periodic stack alternates unstrained monolayer MoS₂ with amorphous HfO₂, whose outermost O atoms are 11 Å apart, across van der Waals gaps. One S atom has a weak bond of 2.9 Å to an exposed Hf. The oxide's faces have 2.9 hydroxyl groups per nm². The oxide was melted and quenched alone, between flat walls, on the learned potential NEP89, and then annealed on the learned potential PET-MAD, while a restraint kept the film from polarising along the normal. This one was chosen from 8 that r²SCAN+rVV10 relaxed, by their energies, gaps, built-in fields and odd coordinations. r²SCAN+rVV10 aged it by keeping whichever of 252 local disturbances lowered it without ordering the glass further, and relaxed its atoms and its period. It is one model of many possible local structures.", "method": "Plane-wave PAW DFT in our DFT code, with waves that fade out about a cutoff of 510 eV and end at 561, the one k-point (¼, ¼, ¼) and 0.01 eV of Gaussian smearing. The meta-GGA r²SCAN and the screened hybrid HSE06 each relaxed all the atoms, at a fixed lattice. In this stack r²SCAN has rVV10 and HSE06 has D3(BJ), and the others have no dispersion. In the model that corrects for periodic images, the sheet has its bulk crystal's permittivities over one layer's spacing, and a further 0.6 Å of vacuum, with smoothed edges, parts it from the insulator on each side. That width was fitted to the far atoms' potentials in 58 charged states of such stacks with glasses, and in five with h-BN. The learned potential PET-MAD, which knows no charge, relaxed 48 starts of the bare defect and 42 with the passivant, and proposed their forms. Rough neutral single points, and then the relaxed states' orbitals, suggested which charges could be stable with the Fermi level between about -0.2 and 2.4 eV on HSE06's scale below. No charge past ±4 was tried, nor past ±2 in a cell that differs from the clean one only by an O atom or an added H. r²SCAN relaxed the likeliest forms, and any that were built by rule, with the charge +4, +3, +2, +1, 0, −1, −2, −3 or −4 when bare and +1, 0, −1, −2 or −3 with the passivant. In each charge that the bare defect or the passivated one held, it also relaxed any new form among the lowest two that another learned potential found from those forms and 32 or more distortions. For the bare and the passivated defect that search had two rounds, whose starts and forms are counted together, repeats included. The second had more and other distortions, and handed up to twice as many forms to r²SCAN. HSE06 relaxed the lowest of them, and further starts. Each charge's lowest state was then solved again with a free spin and a search for lower electronic states. A charge counts only if it stays at the defect, and its periodic images are removed by this study's own solution of Komsa and Pasquarello's model for layered dielectrics. The single points are only of the charges that HSE06 holds. So small a cell can't show a shallow level. A layer's band edges are calculated apart, in the same functional on a k-mesh, and lined up by the potential at its inner atoms. They are the bulk material's, and lack a thin layer's confinement, though a monolayer's are those of the lone sheet. A crystal's have r²SCAN's shift from spin–orbit coupling, which nothing else has, and a glass's lie in the tails of its bands. No energy has vibrations or temperature.", "known_errors": "Against 10 measured activation energies of H₂'s reaction with dangling bonds and of the H's loss, with zero-point terms, HSE06 was 0.35 eV off on average (16% of their size). That missed our marks, but beat predicting no change between like cases. The others' mean misses were: HISS 0.36 eV (17%), r²SCAN 0.39 eV (18%). At the Si and Ge of a channel, its barriers counted from H₂ in the gas were on average 0.33 eV too low (21%), and its energies to free an H atom 0.48 eV too high (18%). Some of the measured barriers count from H₂ dissolved in the oxide, which could move that first error by 0.1 eV (6%) either way. Those are all in Si, SiGe, SiC or SiO₂, and no other material's, passivant's or step's energy was checked. r²SCAN's anharmonic X–H stretches were on average 2.6% from 12 measured ones, some of them on free surfaces. That failed our check, as it did no better between like cases than predicting no change. Against 10 measured levels of dangling bonds at Si and SiC under SiO₂, HSE06 was 0.58 eV off on average (28% of the gap). That failed our check, as it did no better between like cases than predicting no change. On Si its +1/0 levels were on average 0.31 eV too low (28%), and its 0/−1 levels 0.13 eV too high (12%). On SiC those of a C adatom over a second-layer C, which may not be the measured centre, were 2.01 eV too high (62%). Against 46 measured levels of main-group defects in bulk crystals, placed in the middle of such stacks' channels, HSE06 gave a value for 43, and was 0.13 eV off on average (7% of the gap). That missed our marks, but beat predicting no change between like cases. Against 24 measured levels of transition metals placed likewise, HSE06 was 0.18 eV off on average (13% of the gap). That passed our check. Against 9 measured levels in insulators, which are less surely assigned, HSE06 gave a value for 7, and was 0.54 eV off on average (8% of the insulator's calculated gap), mostly too low. That missed our marks, but beat predicting no change between like cases. Against 36 measured valence offsets at insulators, HSE06 was 0.73 eV off on average (36% of their size), mostly too low. That missed our marks, but beat predicting no change between like cases. HSE06's isotropic hyperfine couplings were a median of 22% from 9 measured ones. That missed our marks, but beat predicting no change between like cases. A 4×4 k-mesh moved r²SCAN's formation energies of seven defects by up to 0.03 eV (about 1%) in a stack on Si that is 12 Å wide, and a Si vacancy's by 0.18 eV (about 5%) in one of 11 Å. The search for forms had one round unless the method says two, and it can miss a lower one, above all in a glass. After one round, a harder search put some charge over 0.1 eV lower in r²SCAN in 18 of 70 random defects, by 0.55 eV on average (19% of those formation energies) and up to 1.3. After two, a third round did so in 8 of 50 others, by 0.47 eV on average (23% of those formation energies) and up to 1.0. A state with fewer than two unpaired electrons had our DFT code's light search for lower electronic states, and its standard one lowered none of 180 such states. In 139 defects, VASP's r²SCAN levels on the same structures differed by 0.02 eV on average (0.8% of the first layer's HSE06 gap). In 73 cases drawn at random, a wider search from another seed found a passivated form over 0.1 eV lower in r²SCAN for 21, by up to 3.44 eV (74% of its binding energy). In 69 cases, VASP's r²SCAN binding energy on the same structures differed by 0.03 eV on average (0.5%).", "notes": ["In HSE06's charge +1 the passivant has left the vacancy's neighbours, and bonds only to O181. That charge's energies and levels are those of the open vacancy with the passivant beside it.", "In HSE06's charge 0 the passivant has left the vacancy's neighbours, and bonds only to O140. That charge's energies and levels are those of the open vacancy with the passivant beside it.", "The lone interstitial: In HSE06's charge +1 it brings the new bond O160–H199.", "Bare: In r²SCAN charge −3 lies 0.22 eV lower, by its relaxation alone, once the defect has moved to a site nearby, which isn't counted here.", "Bare: HSE06's charge −1 has opposed spins, and is a broken-symmetry state.", "With the passivant: In charge +1 the atoms ended in different forms in HSE06 and r²SCAN, so part of their difference is one of structure.", "With the passivant: The defect may have further levels in its own layer's wider gap, since a charge whose orbital lies in the bands of monolayer MoS₂ can't be kept on it here.", "With the passivant: In charge +1 it lies 0.6 Å into the amorphous HfO₂ from interface 2, monolayer MoS₂ over amorphous HfO₂.", "With the passivant: HSE06's charge 0 has opposed spins, and is a broken-symmetry state.", "With the passivant: In charge 0 it lies 0.5 Å into the amorphous HfO₂ from interface 2, monolayer MoS₂ over amorphous HfO₂.", "With the passivant: At a level outside the gap of monolayer MoS₂, one of the two charges would in time give its carrier to those bands. It stays at the defect here, since this thin cell's gap is wider or its own atoms hold it."], "conventions": "Edges, levels and orbitals count from each functional's own valence edge of monolayer MoS₂, where that layer comes nearest to the bare defect, though a lone interstitial inside that layer counts from the edge at its own place. A built-in field makes that edge vary with depth, which moves any energy that changes the charge. A binding energy is what it takes to remove the passivant, and a reaction energy is negative where passivation gives energy off. An energy at an edge or at mid-gap has the Fermi level there in monolayer MoS₂, and each defect in its lowest held charge. Atoms keep their numbers in the clean stack, added ones follow those, and z runs across the layers. Each near atom is at its periodic image nearest the defect, so a bond may cross the cell's edge. An IAO charge is an atom's charge in our DFT code's intrinsic atomic orbitals.", "band_edges_eV": {"HSE06": {"monolayer MoS₂": {"valence": 0.0, "conduction": 2.12}, "amorphous HfO₂": {"valence": -0.91, "conduction": 4.64}}, "HISS": {"monolayer MoS₂": {"valence": 0.0, "conduction": 2.14}, "amorphous HfO₂": {"valence": -1.33, "conduction": 5.02}}, "TASK": {"monolayer MoS₂": {"valence": 0.0, "conduction": 1.76}, "amorphous HfO₂": {"valence": -0.42, "conduction": 4.9}}, "r²SCAN": {"monolayer MoS₂": {"valence": 0.0, "conduction": 1.73}, "amorphous HfO₂": {"valence": -0.51, "conduction": 3.91}}}, "binding_energy_eV": {"against a free H atom": {"with both in charge +1": {"HSE06": 4.33, "HISS": 4.4}, "with both in charge 0": {"HSE06": 3.17, "HISS": 3.47, "r²SCAN": 2.9}, "with both in charge −1": {"HSE06": 2.88, "HISS": 2.82, "r²SCAN": 2.79}, "with both in charge −2": {"HSE06": 2.48, "HISS": 2.22, "r²SCAN": 2.55}, "at the valence edge": {"HSE06": 4.33, "HISS": 4.4, "r²SCAN": 4.12}, "at mid-gap": {"HSE06": 3.46, "HISS": 3.53, "r²SCAN": 3.25}, "at the conduction edge": {"HSE06": 2.75, "HISS": 2.58, "r²SCAN": 2.79}}, "against interstitial H, as found at one place 0.2 Å into the amorphous HfO₂": {"at the valence edge, where HSE06 gives that the charge +1": {"HSE06": -0.58, "r²SCAN": -0.36}, "at mid-gap, where HSE06 gives that the charge +1": {"HSE06": -0.4, "r²SCAN": -0.36}, "at the conduction edge, where HSE06 gives that the charge +1": {"HSE06": -0.05, "r²SCAN": 0.05}}}, "reaction_energy_at_mid-gap_eV": {"exchanging atoms with H₂ molecules": {"HSE06": -1.19, "HISS": -1.27, "r²SCAN": -0.92}}, "effect on the gap of monolayer MoS₂": {"bare, it has a deep level in the gap; with the passivant, it has a deep level in the gap, but in charge +1 and 0 the passivant has left the vacancy": ["HSE06", "HISS", "TASK", "r²SCAN"]}, "lowest_held_charges_as_the_Fermi_level_rises_through_that_gap": {"bare": {"HSE06": ["+1", "0", "−1", "−2"], "HISS": ["+1", "0", "−1", "−2"], "TASK": ["+1", "0", "−1"], "r²SCAN": ["0", "−1"]}, "passivated": {"HSE06": ["+1", "0", "−1"], "HISS": ["+1", "0", "−1"], "TASK": ["+1", "0", "−1"], "r²SCAN": ["+1", "0", "−1"]}}, "charge_transition_levels_eV": {"bare": {"+1/0": {"HSE06": 0.18, "HISS": 0.2, "TASK": 0.19}, "0/−1": {"HSE06": 1.45, "HISS": 1.21, "TASK": 1.45, "r²SCAN": 1.31}, "−1/−2": {"HSE06": 1.99, "HISS": 1.91, "TASK": 1.97, "r²SCAN": 1.82}}, "passivated": {"+1/0": {"HSE06": 1.35, "HISS": 1.13, "TASK": 1.2, "r²SCAN": 1.22}, "0/−1": {"HSE06": 1.73, "HISS": 1.86, "TASK": 1.72, "r²SCAN": 1.41}, "−1/−2": {"HSE06": 2.39, "HISS": 2.51, "TASK": 2.27, "r²SCAN": 2.06}}}, "agreement_of_the_functionals": {"spread_of_the_binding_energy_at_mid-gap": "0.28 eV, or 8% of HSE06's binding energy", "all_give_the_reaction_with_the_elements_one_sign": true}, "bare_at_mid-gap_in_HSE06": [{"charge": "0", "net_spin_moment_mu_B": 0, "atoms": [{"atom": "Mo26", "bonds_angstrom": {"S15": 2.359, "S13": 2.36, "S27": 2.378, "S28": 2.379, "S16": 2.384}, "iao_charge": 0.37, "iao_charge_in_the_clean_stack": 0.41}, {"atom": "Mo12", "bonds_angstrom": {"S13": 2.358, "S4": 2.368, "S43": 2.373, "S5": 2.382, "S44": 2.389}, "iao_charge": 0.37, "iao_charge_in_the_clean_stack": 0.41}, {"atom": "Mo23", "bonds_angstrom": {"S13": 2.347, "S25": 2.366, "S10": 2.376, "S11": 2.376, "S24": 2.378}, "iao_charge": 0.38, "iao_charge_in_the_clean_stack": 0.41}], "distances_across_the_defect_angstrom": {"Mo12–Mo23": 3.06, "Mo26–Mo12": 3.07, "Mo26–Mo23": 3.08}, "largest_move_of_a_host_atom_angstrom": {"within 5 Å": 0.24, "beyond": 0.2}, "localised_orbitals": [{"eV": -0.11, "spin": "both", "filling": 1.0, "share_on_the_near_atoms": 0.57, "largest_shares": {"Mo23": 0.13, "Mo12": 0.12, "Mo26": 0.12, "S13": 0.06}}, {"eV": 1.81, "spin": "both", "filling": 0.0, "share_on_the_near_atoms": 0.72, "largest_shares": {"Mo26": 0.22, "Mo23": 0.18, "Mo12": 0.16}}, {"eV": 1.85, "spin": "both", "filling": 0.0, "share_on_the_near_atoms": 0.75, "largest_shares": {"Mo12": 0.23, "Mo23": 0.19, "Mo26": 0.15}}], "included_correction_for_periodic_images_eV": 0.0}], "passivated_in_HSE06": [{"charge": "+1", "net_spin_moment_mu_B": 0, "atoms": [{"atom": "H199", "bonds_angstrom": {"O181": 0.965}, "iao_charge": 0.37}], "new_bonds_angstrom": {"O181–H199": 0.97}, "largest_move_of_a_host_atom_angstrom": {"within 5 Å": 0.33, "beyond": 0.28}, "included_correction_for_periodic_images_eV": 0.08, "near_atoms_angstrom": {"O140": [0.12, -0.02, -1.33], "Hf76": [-0.82, 1.71, -1.94], "Hf90": [-0.33, -2.02, -1.86], "H199": [1.71, 2.16, -0.15], "O181": [1.7, 1.97, -1.1], "O158": [1.7, -2.0, -1.1], "Hf85": [2.32, -0.12, -1.71], "S11": [1.36, -2.1, 2.05], "S5": [-1.7, -2.1, 2.02], "S25": [2.89, 0.6, 2.06], "O147": [-2.27, 0.55, -2.76], "O165": [-2.4, -1.92, -2.0], "O136": [-2.68, 2.44, -1.23], "S44": [-3.25, 0.59, 1.99], "Mo23": [1.36, -0.3, 3.62], "Mo12": [-1.7, -0.3, 3.58], "O117": [-0.13, 1.51, -3.75]}}, {"charge": "0", "net_spin_moment_mu_B": 1, "atoms": [{"atom": "H199", "bonds_angstrom": {"O140": 0.963}, "iao_charge": 0.39}, {"atom": "Mo12", "bonds_angstrom": {"S43": 2.355, "S13": 2.365, "S4": 2.384, "S44": 2.386, "S5": 2.394}, "iao_charge": 0.35, "iao_charge_in_the_clean_stack": 0.41}, {"atom": "Mo23", "bonds_angstrom": {"S13": 2.353, "S24": 2.356, "S25": 2.37, "S10": 2.393, "S11": 2.394}, "iao_charge": 0.34, "iao_charge_in_the_clean_stack": 0.41}, {"atom": "Mo26", "bonds_angstrom": {"S13": 2.364, "S15": 2.365, "S27": 2.383, "S28": 2.384, "S16": 2.388}, "iao_charge": 0.35, "iao_charge_in_the_clean_stack": 0.41}, {"atom": "Hf85", "bonds_angstrom": {"O151": 2.026, "O181": 2.051, "O101": 2.101, "O158": 2.11, "O150": 2.176, "O152": 2.205}, "iao_charge": 1.59, "iao_charge_in_the_clean_stack": 1.6}, {"atom": "O140", "bonds_angstrom": {"H199": 0.963, "Hf76": 2.148, "Hf90": 2.202}, "bond_angles_degrees": [114.5, 115.2, 122.1], "iao_charge": -0.78, "iao_charge_in_the_clean_stack": -0.78}], "new_bonds_angstrom": {"O140–H199": 0.96}, "broken_bonds_angstrom": {"Hf85–O140": 3.28}, "largest_move_of_a_host_atom_angstrom": {"within 5 Å": 0.82, "beyond": 0.5}, "hirshfeld_spins": {"Mo12": 0.62, "Mo23": 0.6, "Mo26": -0.28}, "hyperfine_couplings_MHz": [{"atom": "Mo23", "isotope": "Mo-95", "isotropic": 41.9, "principal_values": [18.2, 30.8, 76.6]}, {"atom": "Mo12", "isotope": "Mo-95", "isotropic": 40.5, "principal_values": [14.9, 30.4, 76.1]}, {"atom": "Mo26", "isotope": "Mo-95", "isotropic": 17.8, "principal_values": [5.4, 10.0, 37.8]}, {"atom": "Mo9", "isotope": "Mo-95", "isotropic": -7.4, "principal_values": [-15.5, -6.0, -0.6]}], "localised_orbitals": [{"eV": 2.38, "spin": "down", "filling": 0.0, "share_on_the_near_atoms": 0.36, "largest_shares": {"Mo26": 0.23, "Mo23": 0.15, "Mo12": 0.14}}], "included_correction_for_periodic_images_eV": -0.12}, {"charge": "−1", "net_spin_moment_mu_B": 2, "atoms": [{"atom": "H199", "bonds_angstrom": {"Mo26": 2.027, "Mo12": 2.029, "Mo23": 2.047}, "bond_angles_degrees": [100.4, 100.6, 101.4], "iao_charge": -0.2}, {"atom": "Mo23", "bonds_angstrom": {"H199": 2.047, "S13": 2.378, "S10": 2.38, "S25": 2.38, "S24": 2.381, "S11": 2.387}, "iao_charge": 0.4, "iao_charge_in_the_clean_stack": 0.41}, {"atom": "Mo12", "bonds_angstrom": {"H199": 2.029, "S4": 2.373, "S43": 2.377, "S5": 2.392, "S13": 2.393, "S44": 2.402}, "iao_charge": 0.4, "iao_charge_in_the_clean_stack": 0.41}, {"atom": "Mo26", "bonds_angstrom": {"H199": 2.027, "S15": 2.359, "S27": 2.38, "S28": 2.392, "S13": 2.395, "S16": 2.399}, "iao_charge": 0.4, "iao_charge_in_the_clean_stack": 0.41}], "new_bonds_angstrom": {"Mo12–H199": 2.03, "Mo23–H199": 2.05, "Mo26–H199": 2.03}, "largest_move_of_a_host_atom_angstrom": {"within 5 Å": 0.16, "beyond": 0.27}, "hirshfeld_spins": {"Mo23": 0.65, "Mo12": 0.65, "Mo26": 0.63}, "hyperfine_couplings_MHz": [{"atom": "H199", "isotope": "H-1", "isotropic": -58.3, "principal_values": [-69.8, -53.0, -52.1]}, {"atom": "Mo23", "isotope": "Mo-95", "isotropic": 28.0, "principal_values": [17.1, 19.5, 47.5]}, {"atom": "Mo12", "isotope": "Mo-95", "isotropic": 27.2, "principal_values": [16.3, 18.8, 46.3]}, {"atom": "Mo26", "isotope": "Mo-95", "isotropic": 25.5, "principal_values": [14.6, 17.6, 44.2]}], "localised_orbitals": [{"eV": 1.06, "spin": "up", "filling": 1.0, "share_on_the_near_atoms": 0.83, "largest_shares": {"Mo12": 0.26, "Mo26": 0.14, "Mo23": 0.12, "H199": 0.08}}, {"eV": 1.09, "spin": "up", "filling": 1.0, "share_on_the_near_atoms": 0.8, "largest_shares": {"Mo23": 0.23, "Mo26": 0.2, "Mo12": 0.09, "H199": 0.08}}], "included_correction_for_periodic_images_eV": 0.0}, {"charge": "−2", "net_spin_moment_mu_B": 1, "atoms": [{"atom": "H199", "bonds_angstrom": {"Mo12": 1.883, "Mo26": 2.121, "Mo23": 2.145}, "bond_angles_degrees": [91.3, 104.6, 105.2], "iao_charge": -0.18}, {"atom": "Mo26", "bonds_angstrom": {"H199": 2.121, "S27": 2.372, "S15": 2.379, "S28": 2.387, "S13": 2.387, "S16": 2.408}, "iao_charge": 0.38, "iao_charge_in_the_clean_stack": 0.41}, {"atom": "Mo23", "bonds_angstrom": {"H199": 2.145, "S24": 2.357, "S13": 2.37, "S25": 2.37, "S11": 2.399, "S10": 2.404}, "iao_charge": 0.35, "iao_charge_in_the_clean_stack": 0.41}], "new_bonds_angstrom": {"Mo12–H199": 1.88, "Mo23–H199": 2.14, "Mo26–H199": 2.12}, "largest_move_of_a_host_atom_angstrom": {"within 5 Å": 0.24, "beyond": 0.37}, "hirshfeld_spins": {"Mo26": 0.59, "Mo23": 0.43, "Mo38": -0.16}, "hyperfine_couplings_MHz": [{"atom": "Mo26", "isotope": "Mo-95", "isotropic": 54.4, "principal_values": [30.8, 40.7, 91.6]}, {"atom": "Mo23", "isotope": "Mo-95", "isotropic": 46.6, "principal_values": [27.1, 35.5, 77.2]}, {"atom": "H199", "isotope": "H-1", "isotropic": -38.7, "principal_values": [-50.7, -41.3, -24.1]}, {"atom": "Mo38", "isotope": "Mo-95", "isotropic": -16.1, "principal_values": [-26.7, -18.2, -3.5]}], "localised_orbitals": [{"eV": 1.74, "spin": "up", "filling": 1.0, "share_on_the_near_atoms": 0.84, "largest_shares": {"Mo26": 0.32, "Mo12": 0.16, "H199": 0.08, "Mo23": 0.05}}, {"eV": 1.8, "spin": "up", "filling": 1.0, "share_on_the_near_atoms": 0.81, "largest_shares": {"Mo23": 0.35, "Mo12": 0.12, "H199": 0.08, "Mo26": 0.07}}, {"eV": 2.17, "spin": "down", "filling": 1.0, "share_on_the_near_atoms": 0.79, "largest_shares": {"Mo12": 0.2, "Mo23": 0.17, "Mo26": 0.1, "H199": 0.09}}], "included_correction_for_periodic_images_eV": 0.05}], "hydrogen's_vibrations_in_r²SCAN": {"charge": "+1", "stretches_with_only_that_bond's_atoms_moving_per_cm": [{"bond": "O181–H199", "length_angstrom": 0.971, "with_H": {"harmonic": 3644, "anharmonic_fundamental": 3433}, "with_D": {"harmonic": 2653, "anharmonic_fundamental": 2541}}], "harmonic_modes_of_its_H_with_all_other_atoms_held_per_cm": [479, 747, 3542], "their_zero_point_energy_eV": {"H": 0.296, "D": 0.209}}, "higher_forms_with_the_passivant": {"charge +1": {"r²SCAN": [{"eV_higher": 0.09, "net_spin_moment_mu_B": 0, "new_bonds_angstrom": {"O158–H199": 0.98}}, {"eV_higher": 0.68, "net_spin_moment_mu_B": 0, "new_bonds_angstrom": {"Mo12–H199": 2.03, "Mo23–H199": 2.05, "Mo26–H199": 2.05}}]}, "charge 0": {"r²SCAN": [{"eV_higher": 0.21, "net_spin_moment_mu_B": 1, "new_bonds_angstrom": {"Mo12–H199": 2.03, "Mo23–H199": 2.01, "Mo26–H199": 2.06}}]}, "charge −1": {"HSE06": [{"eV_higher": 0.31, "net_spin_moment_mu_B": 0, "new_bonds_angstrom": {"Mo12–H199": 2.2, "Mo23–H199": 2.18, "Mo26–H199": 1.82}}], "r²SCAN": [{"eV_higher": 0.18, "net_spin_moment_mu_B": 0, "new_bonds_angstrom": {"Mo12–H199": 2.18, "Mo23–H199": 2.18, "Mo26–H199": 1.83}}, {"eV_higher": 0.21, "net_spin_moment_mu_B": 0, "new_bonds_angstrom": {"Mo12–H199": 2.13, "Mo23–H199": 1.85, "Mo26–H199": 2.16}}]}}, "run_times": ["r²SCAN relaxation in our DFT code, 51 runs (197 to 199 atoms): 98 to 1,575 s each on 16 vCPUs (AMD EPYC, Intel Xeon).", "search of the defect's forms with the learned potential PET-MAD, 6 runs (197 to 199 atoms): 78 to 559 s each on 16 vCPUs (AMD EPYC, Intel Xeon).", "r²SCAN single point with a search for lower states in our DFT code, 8 runs (197 to 199 atoms): 271 to 1,905 s each on 16 vCPUs (AMD EPYC, Intel Xeon).", "r²SCAN rough single points on the proposed forms in our DFT code, 9 runs (197 to 199 atoms): 85 to 225 s each on 16 vCPUs (AMD EPYC, AMD EPYC 9755, Intel Xeon, Intel Xeon 6975P-C).", "relaxations with a learned potential, and not DFT, 23 runs (197 to 199 atoms): 4 to 12 s each on one shared H100.", "HSE06 relaxation in our DFT code, 4 runs (197 to 198 atoms): 648 to 1,992 s each on 16 vCPUs (AMD EPYC, Intel Xeon).", "HSE06 single point with a search for lower states in our DFT code, 6 runs (197 to 199 atoms): 53 to 124 s each on one H200.", "HSE06 relaxation in our DFT code, 10 runs (197 to 199 atoms): 19 to 54 s each on one H100.", "HSE06 relaxation in our DFT code, 6 runs (197 to 199 atoms): 17 to 53 s each on one H200.", "HISS single point with a search for lower states in our DFT code, 4 runs (197 atoms): 93 to 151 s each on one H200.", "HISS single point with a search for lower states in our DFT code, 5 runs (198 atoms): 92 to 187 s each on one H100.", "TASK single point with a search for lower states in our DFT code, 5 runs (197 to 198 atoms): 451 to 1,216 s each on 16 vCPUs (AMD EPYC, Intel Xeon).", "r²SCAN relaxation in our DFT code, 44 runs (198 atoms): 16 to 55 s each on one H100.", "r²SCAN single point with a search for lower states in our DFT code, 6 runs (198 atoms): 21 to 33 s each on one H100.", "HSE06 single point with a search for lower states in our DFT code, 5 runs (198 to 199 atoms): 57 to 119 s each on one H100.", "TASK single point with a search for lower states in our DFT code, 4 runs (198 atoms): 21 to 36 s each on one H100.", "r²SCAN displacements of hydrogen in our DFT code (198 atoms): 661 s on 16 vCPUs (Intel Xeon 6975P-C)."]}